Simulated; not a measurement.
{"formula": "CsAuC2", "space_group": "P4/mmm", "property": "lattice thermal conductivity", "of": {"temperature_K": 300}, "method": {"name": "the phonons' Boltzmann equation by relaxation times, with three-phonon and isotope scattering, and wave-like tunnelling between branches, on forces from r²SCAN", "program": "The DFT code and phono3py 4.13, with our own scripts for the force constants", "known_error": "In our tests near 300 K, some in PBEsol, crystals that were too anharmonic for this method or had imaginary modes came out at 0.3 to 4 times the measured value."}, "notes": ["The crystal is taken as perfectly ordered, and any mixing of its elements on one kind of site, as in a solid solution, would usually lower the conductivity, and greatly if their masses differ widely.", "Wavevectors q are in the reciprocal axes of the conventional cell.", "The values leave out spin–orbit coupling.", "The remaining notes are on the crystal's structure and ground state.", "In an intermetallic compound, boride, carbide or silicide of a transition metal, the gap in r²SCAN can be too wide as well as too narrow.", "With spin–orbit coupling a gap in r²SCAN is usually too narrow, so it needn't be nearer the real one than the gap without."], "caution": "Some of these results are doubtful; see the notes after them.", "values": {"conductivity_W_per_m_K": null}, "structure": {"cell": {"a": 4.787, "c": 5.191}, "sites": [["Cs", "1a", 0, 0, 0], ["Au", "1d", 0.5, 0.5, 0.5], ["C", "2h", 0.5, 0.5, 0.1194]], "relaxed_in": "r²SCAN", "starting_structure": "a calculated one from the Materials Project"}, "ground_state": {"method": "r²SCAN", "program": "dft", "energy_above_hull_meV_per_atom": 314, "magnetic_order": "none"}, "notes_on_the_results": {"notes": ["The conductivity isn't settled, since the fitted force constants give imaginary phonons, among them a long sound wave of 4i cm⁻¹ at q = (0, 0, 1/11) (in the Brillouin zone of P4/mmm), moving the atoms mostly perpendicular to c, with 55% of its kinetic energy on Au and 38% on Cs, which may be the fit's error or a real instability.", "With the imaginary modes simply left out, phono3py gives 11 W/(m K) at 300 K, as a mean over directions, with principal values from 1.6 to 31. That is by relaxation times and tunnelling, and without four-phonon scattering. It may be far off, and counts as no value. In our test in DFT, five real crystals with modes of up to 110i cm⁻¹ came out at 0.3 to 1.9 times their measured conductivities.", "In its harmonic spectrum, by frozen waves, a mode at Γ or on the zone's boundary is too soft, beside the calculation's noise, to be sure of its frequency or that it's real."]}, "run_times": {"this_property": ["Drawing of randomly displaced supercells: 1 s on 4 vCPUs (AMD EPYC).", "r²SCAN single point, 78 runs: from 12 s (16 atoms, 2×2×2 k-mesh) to 56 s (32 atoms, 2×2×2 k-mesh) on 4 vCPUs (Intel Xeon), summing to 41 min.", "r²SCAN single point, 22 runs: from 5 s (28 atoms, 12 k-points) to 29 s (32 atoms, 18 k-points) on 16 vCPUs, summing to 3.9 min.", "r²SCAN DFPT permittivity and Born charges with their ground state (4 atoms, 128 k-points, further k-points of its own for the field's response): 48 s on 4 vCPUs (Intel Xeon).", "phono3py, harmonic phonons, after a fit of force constants to given forces (4 atoms, 3,375 q-points): 7 s on 16 vCPUs (AMD EPYC).", "phono3py, phonon Boltzmann transport by relaxation times with three-phonon scattering, after a fit of force constants to given forces (4 atoms, 3,375 q-points): 71 s on 16 vCPUs (AMD EPYC).", "Together these used 4.2 vCPU-hours."]}}